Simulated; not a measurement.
{"formula": "KV2(PO4)3", "space_group": "Cc", "property": "magnetic ground state among collinear orders", "method": {"name": "r²SCAN+U (U = 1 eV on V)", "program": "dft", "known_error": "On oxides and halides with a U in our tests, it told rightly whether a magnet has a net moment or is an antiferromagnet in 158 of 184, missed measured ordered moments by 0.3 μB on average, and gave an order to 10 of 11 that really have none. Its competing phases and elements may have used any of our builds. Put on one zero, their energies agreed within 0.13 meV per atom in nine of ten, but about one magnetic run in fifty ended in another state."}, "notes": ["The moments are spins alone, and a site's is that within a sphere whose radius is about 0.4 of its atom's shortest bond.", "A label such as V2 counts that element's sites, in the structure's order.", "A U can give moments to a compound with one d electron that really has none, as it does the metal SrVO₃, and VO₂, whose ions really pair.", "With a U, an order of the d orbitals can distort a crystal far more than it really does."], "caution": "Some of these results are doubtful; see the notes after them.", "values": {"magnetic_order": "ferromagnetic", "kind_of_order_is_decided_in_this_method": true, "net_moment_μB_per_formula_unit": 2.0, "magnetisation_T": 0.1, "site_moments_μB": {"V2": 0.82, "V1": 0.81, "O10": -0.03, "O2": -0.03}, "list_of_orders": [{"order": "parallel spins", "energy_meV_per_magnetic_atom": 0}, {"order": "spins opposed in none of the V1–V2 pairs at 4.60 Å, none at 4.85 Å, all at 4.88 Å and half at 4.90 Å", "energy_meV_per_magnetic_atom": 2.5}, {"order": "spins opposed in none of the V1–V2 pairs at 4.60 Å, half at 4.85 Å, half at 4.88 Å and none at 4.90 Å", "energy_meV_per_magnetic_atom": 2.7}, {"order": "spins opposed in none of the V1–V2 pairs at 4.60 Å, 1/4 at 4.85 Å, 1/4 at 4.88 Å and half at 4.90 Å", "energy_meV_per_magnetic_atom": 2.9}, {"order": "spins opposed in all of the V1–V2 pairs at 4.60 Å, none at 4.85 Å, none at 4.88 Å and none at 4.90 Å", "energy_meV_per_magnetic_atom": 5.6}]}, "structure": {"cell": {"a": 14.48, "b": 8.319, "c": 8.978, "beta": 121.75}, "sites": [["K", "4a", 0, 0.2352, 0], ["V", "4a", 0.1452, 0.2483, 0.4491], ["V", "4a", 0.3446, 0.2538, 0.0522], ["P", "4a", 0.1045, 0.39, 0.7515], ["P", "4a", 0.2469, 0.0307, 0.2523], ["P", "4a", 0.3853, 0.3879, 0.7468], ["O", "4a", 0.108, 0.4305, 0.287], ["O", "4a", 0.1192, 0.3732, 0.5923], ["O", "4a", 0.1637, 0.0617, 0.5891], ["O", "4a", 0.1796, 0.1339, 0.3033], ["O", "4a", 0.192, 0.3002, 0.9145], ["O", "4a", 0.2986, 0.2944, 0.5892], ["O", "4a", 0.3198, 0.1337, 0.2167], ["O", "4a", 0.3225, 0.0775, 0.9098], ["O", "4a", 0.3718, 0.3892, 0.9038], ["O", "4a", 0.3784, 0.4323, 0.1949], ["O", "4a", 0.4948, 0.3192, 0.7934], ["O", "4a", 0.4961, 0.1836, 0.2028]], "relaxed_in": "r²SCAN+U (U = 1 eV on V)", "starting_structure": "a guess, made by putting other elements into another crystal's structure, and relaxing or resizing it with learned potentials"}, "ground_state": {"method": "r²SCAN+U", "program": "dft", "energy_above_hull_meV_per_atom": 0}, "notes_on_the_results": {"notes": ["By their coarse meshes of k-points, the list's energies can be several meV off.", "The crystal's relaxation began in space group R-3c with 36 atoms in the primitive cell, and didn't keep that symmetry.", "This is the lowest state found from 15 collinear starts. The list's distances and energies, per V, are from rougher runs with fewer k-points, on the structure relaxed from parallel spins. With the two compared states relaxed and with the full k-points, the best other state (spins opposed in none of the pairs at 4.60 Å, half at 4.85 Å, half at 4.88 Å and none at 4.90 Å) lies 2.6 meV per V higher. The list leaves out further states, from +4.1 up.", "The electrons with a U may settle in several states, and this is the lowest that a search found in this cell. The orbitals with a U have less symmetry than the starting structure, and the atoms were free to follow."]}}